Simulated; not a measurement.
{"formula": "Ca4ZnAl", "space_group": "P4/mmm", "property": "magnetic ground state among collinear orders", "method": {"name": "r²SCAN", "program": "dft", "known_error": "On metals with no moment on V to Ni or in an f shell in our tests, it told rightly whether a magnet has a net moment or is an antiferromagnet in 4 of 7, gave moments to 7 of 18 that have no magnetic order, and made weak magnets' moments several times too large. Its competing phases and elements may have used any of our builds. Put on one zero, their energies agreed within 0.13 meV per atom in nine of ten, but about one magnetic run in fifty ended in another state."}, "caution": "Some of these results are doubtful; see the notes after them.", "values": {"magnetic_order": "ferromagnetic", "kind_of_order_is_decided_in_this_method": false, "net_moment_μB_per_formula_unit": 0.41, "magnetisation_T": 0.026, "spin_polarisation_at_fermi_level_percent": -6, "list_of_orders": [{"order": "parallel spins", "energy_meV_per_magnetic_atom": -1.9}, {"order": "no moments", "energy_meV_per_magnetic_atom": 0}]}, "structure": {"cell": {"a": 3.7, "c": 13.479}, "sites": [["Ca", "2g", 0, 0, 0.3611], ["Ca", "2h", 0.5, 0.5, 0.1316], ["Zn", "1a", 0, 0, 0], ["Al", "1d", 0.5, 0.5, 0.5]], "relaxed_in": "r²SCAN", "starting_structure": "a calculated one from the Alexandria database"}, "ground_state": {"method": "r²SCAN", "program": "dft", "energy_above_hull_meV_per_atom": 33}, "notes_on_the_results": {"notes": ["By their coarse meshes of k-points, the list's energies can be several meV off.", "The polarisation is averaged over about 0.1 eV, and is negative since it favours the minority spin.", "The magnetic order is undecided, since the lowest states are too close to rank with confidence. One of them has no moments, and the values are for another. The moment lies between the atoms. DFT often gives a metal weak moments that the real one lacks, so this one's may not be real.", "This is the lowest state found from seven collinear starts. The list's distances and energies, per Ca or Al atom, are from rougher runs with fewer k-points, on the structure relaxed from parallel spins. With the two compared states relaxed and with the full k-points, the best other state lies 1.1 meV per Ca or Al atom higher. Most of the moment lies outside the spheres of the atoms that count as magnetic, so these energies aren't couplings between those atoms' spins."]}}